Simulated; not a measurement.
{"formula": "Mg3In2F8", "space_group": "C2/m", "property": "Seebeck coefficient against doping and temperature", "of": {"carriers": "holes"}, "method": {"name": "Boltzmann equation at a constant relaxation time, on HSE06's bands with spin–orbit coupling, as our own script fitted them to its levels and r²SCAN's", "program": "The DFT code and BoltzTraP2 26.3.1", "known_error": "In our only tests with gaps over 1 eV in r²SCAN, on three oxides and TiCoSb, whose gaps reach 2.2 eV, it fell short of all 14 measured coefficients, typically by a third."}, "notes": ["BoltzTraP2 interpolated the bands from 470 k-points that symmetry leaves distinct, and misses further points near the edges by about 1 meV.", "Each mass is that of one parabolic band with as many holes and the same conductivity or Seebeck coefficient.", "The values without an axis are for grains of all orientations side by side. In so low a symmetry the axes are the conductivity's principal ones, which are found anew at each doping and temperature.", "While one sign of carrier conducts, the coefficient depends on how the relaxation time changes with energy, and not on its length. The second set of values has scattering in proportion to the density of states, which in doped crystals missed measurements by more, nearly always falling short, and sometimes had the wrong sign.", "The highest power factor is sought among the dopings of 10¹⁷ to 10²¹ per cm³ that give the coefficient the carriers' own sign, and leave the Fermi level within 0.5 eV of the gap.", "Doping only moves the Fermi level in the static crystal's bands, which is crude at 10²¹ per cm³. Phonon drag and polarons are left out, and whether the crystal can be so doped or so heated isn't calculated.", "The remaining notes are on the crystal's structure and ground state.", "The gap of a halide in r²SCAN+rVV10 is typically 25 to 35% too narrow, by our tests."], "values": {"net_doping_per_cm3": [1e+18, 1e+19, 1e+20, 1e+21], "seebeck_coefficient_microvolt_per_K": {"300 K": [577, 379, 189, 48], "600 K": [658, 460, 264, 88], "900 K": [701, 503, 306, 119]}, "seebeck_coefficient_with_scattering_by_density_of_states_microvolt_per_K": {"300 K": [531, 334, 149, 41], "600 K": [621, 423, 230, 73], "900 K": [670, 472, 276, 98]}, "seebeck_coefficient_by_axis_microvolt_per_K": {"best conducting": {"300 K": [578, 381, 192, 48], "600 K": [660, 462, 266, 88], "900 K": [702, 504, 307, 119]}, "second": {"300 K": [572, 375, 185, 50], "600 K": [656, 458, 263, 93], "900 K": [702, 504, 308, 123]}, "third": {"300 K": [587, 389, 191, 25], "600 K": [643, 445, 245, 56], "900 K": [673, 475, 276, 82]}}, "conductivity_over_relaxation_time_1e18_per_ohm_m_s": {"300 K": [0.021, 0.21, 2.0, 17], "600 K": [0.019, 0.19, 1.8, 16], "900 K": [0.017, 0.17, 1.7, 15]}, "conductivity_over_relaxation_time_by_axis_1e18_per_ohm_m_s": {"best conducting": {"300 K": [0.038, 0.38, 3.7, 32], "600 K": [0.035, 0.35, 3.4, 30], "900 K": [0.032, 0.32, 3.2, 29]}, "second": {"300 K": [0.021, 0.21, 2.0, 16], "600 K": [0.018, 0.18, 1.8, 16], "900 K": [0.017, 0.17, 1.7, 15]}, "third": {"300 K": [0.0036, 0.036, 0.36, 2.1], "600 K": [0.0032, 0.032, 0.31, 2.0], "900 K": [0.0027, 0.027, 0.26, 1.8]}}, "fermi_level_below_the_valence_band_top_eV": {"300 K": [-0.11, -0.05, 0.02, 0.17], "600 K": [-0.28, -0.16, -0.03, 0.17], "900 K": [-0.46, -0.28, -0.1, 0.15]}, "conductivity_mass_in_electron_masses": {"300 K": [1.4, 1.4, 1.4, 1.7], "600 K": [1.5, 1.5, 1.5, 1.7], "900 K": [1.6, 1.6, 1.6, 1.8]}, "seebeck_mass_in_electron_masses": {"300 K": [1.9, 1.9, 1.9, 1.6], "600 K": [1.8, 1.8, 1.8, 1.6], "900 K": [1.7, 1.7, 1.6, 1.5]}, "highest_power_factor_over_relaxation_time_1e10_W_per_m_K2_s": {"300 K": 7.6, "600 K": 17, "900 K": 24}, "doping_at_that_power_factor_per_cm3": {"300 K": 2e+20, "600 K": 4e+20, "900 K": 5e+20}, "seebeck_coefficient_at_that_power_factor_microvolt_per_K": {"300 K": 147, "600 K": 162, "900 K": 169}, "gap_of_these_bands_eV": 3.4}, "structure": {"cell": {"a": 14.447, "b": 5.971, "c": 5.167, "beta": 109.3}, "sites": [["Mg", "2a", 0, 0, 0], ["Mg", "4h", 0, 0.2558, 0.5], ["In", "4i", 0.3115, 0, 0.8328], ["F", "4i", 0.071, 0, 0.3971], ["F", "4i", 0.4184, 0, 0.5617], ["F", "8j", 0.076, 0.2389, 0.8963]], "relaxed_in": "r²SCAN+rVV10", "starting_structure": "a calculated one from the Alexandria database"}, "ground_state": {"method": "r²SCAN+rVV10", "program": "dft", "energy_above_hull_meV_per_atom": 83, "magnetic_order": "none"}, "notes_on_the_results": {"notes": ["The bands are r²SCAN's, corrected by a fit to HSE06's own levels at 42 k-points. Near the edges the fit misses a point that is left out of it by about 1 meV, on average.", "The bands have a gap of 3.40 eV, against a gap of 2.93 eV in r²SCAN with spin–orbit coupling.", "Within 0.3 eV of their top, the valence bands have maxima at Γ (one valley)."]}, "run_times": {"this_property": ["r²SCAN single point, 2 runs (13 atoms): 9 s (48 k-points) and 13 s (200 k-points) on 4 vCPUs (AMD EPYC).", "r²SCAN single point with band energies (13 atoms, 48 k-points, bands at 105 k-points): 11 s on 16 vCPUs (AMD EPYC).", "r²SCAN single point with band energies, 3 runs (13 atoms, 48 k-points): from 9 s (bands at 15 k-points) to 12 s (bands at 45 k-points) on 4 vCPUs (AMD EPYC), summing to 32 s.", "r²SCAN+SOC single point with band energies, 8 runs (13 atoms, 48 k-points): from 5 s (bands at 4 k-points) to 23 s (bands at 58 k-points) on 16 vCPUs, summing to 2.2 min.", "Gaussian-process model of a hybrid's correction to the bands, 3 runs: 2 s each on 4 vCPUs (AMD EPYC), summing to 6 s.", "HSE06+SOC single point with band energies, 2 runs (13 atoms, 30 k-points, light settings): 60 s (bands at 18 k-points) and 2.8 min (bands at 12 k-points) on 16 vCPUs.", "BoltzTraP2, band interpolation and Boltzmann transport (13 atoms, 4 bands, 470 irreducible k-points): 6 s on 4 vCPUs (AMD EPYC).", "BoltzTraP2, band interpolation and search for valleys (13 atoms, 4 bands, 470 irreducible k-points): 5 s on 4 vCPUs (AMD EPYC).", "Together these used 1.7 vCPU-hours."]}}